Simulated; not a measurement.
{"formula": "Rb3NpPu3S8", "space_group": "R-3m", "property": "Bader charges", "method": {"name": "r²SCAN+rVV10, with Bader's analysis of the density", "program": "our DFT code", "known_error": "In our tests on over 100 crystals, our DFT code's and VASP's mean charges of an element differed by 0.01 e in the median, and by about 0.3 e at most, in perchlorates, where our DFT code's match a calculation with all the electrons."}, "notes": ["Sites are numbered by element in the order of the structure's list, and are given only where an element's atoms differ by 0.05 e or more.", "A Bader charge is not an oxidation state: in a salt it's usually smaller, and in an alloy it also counts how the atoms share the space.", "Our own script averages the atoms' charges, and gives any maximum of the density on a bond between two like atoms of a non-metal or metalloid to those atoms.", "The values leave out spin–orbit coupling.", "The remaining notes are on the crystal's structure and ground state.", "A partly filled 5f shell has several states in r²SCAN, and a calculation can end in one that is up to 0.1 eV per atom above the lowest, with another gap and another ranking of the magnetic orders.", "The ground state's moments on neptunium and plutonium are the spins alone, without the orbital moments that spin–orbit coupling brings. The real moments on neptunium and plutonium, and their order, may be quite different, or they may vanish.", "r²SCAN puts the filled 5f levels of neptunium and plutonium too high and the empty ones too low, so the real gap may be much wider than r²SCAN's.", "With spin–orbit coupling a gap in r²SCAN+rVV10 is usually too narrow, so it needn't be nearer the real one than the gap without.", "r²SCAN+rVV10 can choose the wrong magnetic order, or give one to a crystal that really has none."], "caution": "The crystal's structure or ground state is in some doubt; see the notes after the results.", "structure": {"cell": {"a": 8.229, "c": 22.963}, "sites": [["Rb", "9d", 0.5, 0, 0.5], ["Np", "3a", 0, 0, 0], ["Pu", "9e", 0.5, 0, 0], ["S", "6c", 0, 0, 0.269], ["S", "18h", 0.1617, 0.8383, 0.0627]], "relaxed_in": "r²SCAN+rVV10", "starting_structure": "a calculated one from the Alexandria database"}, "values": {"mean_charges_e": {"Rb": 0.81, "Np": 2.02, "Pu": 1.83, "S": -1.25}, "charges_of_unlike_sites_e": {"S1": -1.29, "S2": -1.23}, "mean_basin_volumes_Å3": {"Rb": 28.4, "Np": 19.3, "Pu": 20.8, "S": 33.1}}, "ground_state": {"method": "r²SCAN+rVV10", "program": "our DFT code", "energy_above_hull_meV_per_atom": 0, "magnetic_order": "ferromagnetic", "kind_of_order_is_decided_in_this_method": false}, "notes_on_the_results": {"notes": ["The basins leave out 4% of the cell, where the density is under 0.001 electrons per bohr³.", "The remaining notes are on the crystal's structure and ground state.", "The magnetic order is undecided, since the lowest states are too close to rank with confidence."]}, "run_times": {"this_property": ["Our DFT code, r²SCAN+rVV10 single point with Bader charges (15 atoms, 100 k-points, spin-polarised): 96 s on 16 vCPUs (Intel Xeon)."]}}